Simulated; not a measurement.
{"formula": "K6Si2O7", "space_group": "P2_1/c", "property": "elastic stiffness", "method": {"name": "r²SCAN, from the stresses under strains of about 1% with the atoms relaxed, at 0 K", "program": "dft", "known_error": "In our tests of r²SCAN on semiconductors and insulators without moments, the bulk modulus was typically 6% from the measured one (167 crystals), and the shear modulus 4%, mostly too high (57)."}, "notes": ["The constants are the independent ones, in Voigt's notation, with x along a and y in the plane of a and b.", "The first three moduli are a polycrystal's, as Hill's means of Reuss's and Voigt's bounds, and they give the sound speeds and the Debye temperature. The hydrostatic bulk modulus is a single crystal's, in the limit of zero pressure. The minimum conductivity is Cahill's estimate of what vibrations alone would carry in the same solid fully disordered, at high temperature, and isn't the crystal's.", "An elastically stable crystal can still have unstable vibrations.", "The remaining notes are on the crystal's structure and ground state.", "The gap in r²SCAN is typically 20 to 30% too narrow, by our tests."], "structure": {"cell": {"a": 6.436, "b": 8.87, "c": 10.855, "beta": 124.88}, "sites": [["K", "4e", 0.1028, 0.2179, 0.2224], ["K", "4e", 0.2931, 0.5262, 0.0454], ["K", "4e", 0.4708, 0.149, 0.0857], ["Si", "4e", 0.174, 0.636, 0.6263], ["O", "2a", 0, 0, 0], ["O", "4e", 0.0054, 0.2147, 0.4346], ["O", "4e", 0.2391, 0.5818, 0.7878], ["O", "4e", 0.4279, 0.6589, 0.6287]], "relaxed_in": "r²SCAN", "starting_structure": "a measured one from the Crystallography Open Database"}, "values": {"bulk_modulus_GPa": 45.9, "shear_modulus_GPa": 23.4, "young_modulus_GPa": 60.1, "poisson_ratio": 0.28, "elastically_stable": true, "elastic_constants_GPa": {"C11": 72.3, "C12": 32.4, "C13": 29.9, "C22": 86.7, "C23": 34.5, "C33": 64.7, "C44": 28.2, "C55": 23.1, "C66": 25.0, "C15": 0.3, "C25": 2.9, "C35": -0.3, "C46": 1.4}, "density_g_per_cm3": 2.63, "hydrostatic_bulk_modulus_GPa": 45.5, "bulk_modulus_bounds_GPa": [45.5, 46.4], "shear_modulus_bounds_GPa": [23.1, 23.7], "universal_anisotropy_index": 0.15, "bulk_over_shear_modulus": 1.96, "young_moduli_along_x_y_z_GPa": [54.5, 63.3, 46.1], "linear_compressibilities_along_x_y_z_per_TPa": [7.8, 4.98, 9.19], "longitudinal_sound_speed_km_per_s": 5.41, "transverse_sound_speed_km_per_s": 2.98, "mean_sound_speed_km_per_s": 3.33, "debye_temperature_K": 385, "minimum_lattice_thermal_conductivity_W_per_m_K": 0.96}, "ground_state": {"method": "r²SCAN", "program": "dft", "energy_above_hull_meV_per_atom": 0, "magnetic_order": "none"}, "run_times": {"this_property": ["r²SCAN relaxation in a fixed cell for the elastic constants, 9 runs (30 atoms, 40 k-points): from 40 s (5 steps) to 1.8 min (1 step) on 4 vCPUs, summing to 9.5 min."]}}